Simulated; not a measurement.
{"formula": "V8Al7", "space_group": "P4_2/mnm", "property": "magnetic ground state among collinear orders", "method": {"name": "r²SCAN", "program": "dft", "known_error": "On metals of V to Ni other than oxides and halides in our tests, it told rightly whether a magnet has a net moment or is an antiferromagnet in 82 of 96, made strong magnets' net moments 14% too large on average, and gave moments to 13 of 22 that have no magnetic order. Its competing phases and elements may have used any of our builds. Put on one zero, their energies agreed within 0.13 meV per atom in nine of ten, but about one magnetic run in fifty ended in another state."}, "notes": ["The moments are spins alone, and a site's is that within a sphere whose radius is about 0.4 of its atom's shortest bond.", "A label such as V2 counts that element's sites, in the structure's order.", "Plain r²SCAN's moments in the antiferromagnetic metals that we tested were about right where the measured ones are large, but 1 to 2 μB too high where those are about 2 μB or less. Plain r²SCAN also gives moments, small or large, to many metals that have no magnetic order."], "caution": "Some of these results are doubtful; see the notes after them.", "values": {"magnetic_order": "antiferromagnetic", "kind_of_order_is_decided_in_this_method": true, "net_moment_μB_per_formula_unit": 0.0, "site_moments_μB": {"V2": [1.05, -1.05]}, "list_of_orders": [{"order": "the ground state's order (spins opposed in all of the V2–V2 pairs at 2.40 Å and none at 4.85 Å)", "energy_meV_per_magnetic_atom": -30}, {"order": "spins opposed in all of the V2–V2 pairs at 2.40 Å and 3/7 at 4.85 Å (0.7 μB on V)", "energy_meV_per_magnetic_atom": -14.2}, {"order": "spins opposed in all of the V2–V2 pairs at 2.40 Å and 4/7 at 4.85 Å (0.7 μB on V)", "energy_meV_per_magnetic_atom": -10.9}, {"order": "no moments", "energy_meV_per_magnetic_atom": 0}]}, "structure": {"cell": {"a": 9.402, "c": 4.874}, "sites": [["V", "8i", 0.1189, 0.4671, 0], ["V", "8j", 0.1822, 0.1822, 0.2476], ["Al", "2a", 0, 0, 0], ["Al", "4f", 0.3923, 0.3923, 0], ["Al", "8i", 0.0647, 0.7314, 0]], "relaxed_in": "r²SCAN", "starting_structure": "a calculated one from the Open Quantum Materials Database"}, "ground_state": {"method": "r²SCAN", "program": "dft", "energy_above_hull_meV_per_atom": 113}, "notes_on_the_results": {"notes": ["By their coarse meshes of k-points, the list's energies can be several meV off.", "Spins are opposed in all of the V2–V2 pairs at 2.41 Å and in all at 2.46 Å. The spins form alternating (001) layers, 2.4 Å apart.", "This is the lowest state found from 13 collinear starts. The list's distances and energies, per magnetic atom, are from rougher runs with fewer k-points, on the structure relaxed from parallel spins. With the two compared states relaxed and with the full k-points, this state lies 35 meV per magnetic atom below the state without moments. The atoms that count as magnetic here are half of the V."]}}